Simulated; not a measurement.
{"formula": "Rb6AlSb3", "space_group": "P2_1/m", "property": "Seebeck coefficient against doping and temperature", "of": {"carriers": "holes"}, "method": {"name": "Boltzmann equation at a constant relaxation time, on HSE06's bands with spin–orbit coupling, as our own script fitted them to its levels and r²SCAN's", "program": "The DFT code and BoltzTraP2 26.3.1", "known_error": "In our tests on 16 doped crystals with gaps under 1 eV in r²SCAN, it missed 66 measured coefficients by 20 μV/K in the median, and nine in ten by under 70. Our checks add no k-points between the lines that a note describes, so a value can occasionally be off by several times what they show, above all where many bands cross near an edge, as in a supercell."}, "notes": ["Each mass is that of one parabolic band with as many holes and the same conductivity or Seebeck coefficient. Those are of the holes alone, and count the undoped crystal's own among them.", "The values without an axis are for grains of all orientations side by side. In so low a symmetry the axes are the conductivity's principal ones, which are found anew at each doping and temperature.", "While one sign of carrier conducts, the coefficient depends on how the relaxation time changes with energy, and not on its length. The second set of values has scattering in proportion to the density of states, which in doped crystals missed measurements by more, nearly always falling short, and sometimes had the wrong sign.", "The highest power factor is sought among the dopings of 10¹⁷ to 10²¹ per cm³ that give the coefficient the carriers' own sign, and leave the Fermi level within 0.5 eV of the gap.", "Doping only moves the Fermi level in the static crystal's bands, which is crude at 10²¹ per cm³. Phonon drag and polarons are left out, and whether the crystal can be so doped or so heated isn't calculated.", "The remaining notes are on the crystal's structure and ground state.", "Without spin–orbit coupling, a narrow gap in r²SCAN+rVV10 of a compound of Sb, Te, Hg or Tl can be too wide as well as too narrow."], "caution": "Some of these results are doubtful; see the notes after them.", "values": {"net_doping_per_cm3": [1e+18, 1e+19, 1e+20, 1e+21], "seebeck_coefficient_microvolt_per_K": {"300 K": [538, 341, 155, 15], "600 K": [612, 415, 220, 43], "900 K": [154, 448, 259, 72]}, "seebeck_coefficient_with_scattering_by_density_of_states_microvolt_per_K": {"300 K": [486, 289, 108, -9], "600 K": [554, 367, 173, 1], "900 K": [-495, 308, 215, 27]}, "seebeck_coefficient_by_axis_microvolt_per_K": {"best conducting": {"300 K": [527, 330, 143, 27], "600 K": [595, 398, 201, 45], "900 K": [155, 431, 242, 68]}, "second": {"300 K": [547, 350, 166, 1], "600 K": [626, 428, 233, 26], "900 K": [-3, 459, 266, 54]}, "third": {"300 K": [549, 352, 165, 15], "600 K": [626, 430, 234, 62], "900 K": [342, 459, 277, 97]}}, "conductivity_over_relaxation_time_1e18_per_ohm_m_s": {"300 K": [0.018, 0.18, 1.7, 7.9], "600 K": [0.013, 0.13, 1.2, 6.7], "900 K": [0.016, 0.094, 0.89, 5.4]}, "conductivity_over_relaxation_time_by_axis_1e18_per_ohm_m_s": {"best conducting": {"300 K": [0.027, 0.26, 2.4, 9.5], "600 K": [0.018, 0.17, 1.6, 7.5], "900 K": [0.019, 0.11, 1.1, 5.7]}, "second": {"300 K": [0.016, 0.15, 1.5, 8.5], "600 K": [0.013, 0.13, 1.2, 6.9], "900 K": [0.016, 0.093, 0.89, 5.4]}, "third": {"300 K": [0.012, 0.12, 1.2, 5.8], "600 K": [0.01, 0.099, 0.95, 5.8], "900 K": [0.013, 0.076, 0.73, 5.0]}}, "undoped_seebeck_coefficient_microvolt_per_K": {"600 K": -623, "900 K": -462}, "undoped_seebeck_coefficient_with_scattering_by_density_of_states_microvolt_per_K": {"600 K": -752, "900 K": -500}, "undoped_seebeck_coefficient_by_axis_microvolt_per_K": {"best conducting": {"600 K": -690, "900 K": -513}, "second": {"600 K": -618, "900 K": -461}, "third": {"600 K": -498, "900 K": -350}}, "undoped_conductivity_over_relaxation_time_1e18_per_ohm_m_s": {"600 K": 0.00085, "900 K": 0.026}, "undoped_conductivity_over_relaxation_time_by_axis_1e18_per_ohm_m_s": {"best conducting": {"600 K": 0.001, "900 K": 0.033}, "second": {"600 K": 0.00098, "900 K": 0.03}, "third": {"600 K": 0.00051, "900 K": 0.015}}, "undoped_carriers_of_each_sign_per_cm3": {"600 K": 7000000000000000.0, "900 K": 2.6e+17}, "fermi_level_below_the_valence_band_top_eV": {"300 K": [-0.1, -0.04, 0.04, 0.2], "600 K": [-0.26, -0.14, -0.01, 0.18], "900 K": [-0.44, -0.27, -0.08, 0.15]}, "conductivity_mass_in_electron_masses": {"300 K": [1.6, 1.6, 1.7, 3.6], "600 K": [2.1, 2.1, 2.3, 4.2], "900 K": [3.0, 3.0, 3.2, 5.2]}, "seebeck_mass_in_electron_masses": {"300 K": [1.4, 1.4, 1.4, 0.5], "600 K": [1.3, 1.3, 1.2, 0.73], "900 K": [1.2, 1.2, 1.1, 0.83]}, "highest_power_factor_over_relaxation_time_1e10_W_per_m_K2_s": {"300 K": 4.1, "600 K": 6.3, "900 K": 6.8}, "doping_at_that_power_factor_per_cm3": {"300 K": 9e+19, "600 K": 2e+20, "900 K": 2e+20}, "seebeck_coefficient_at_that_power_factor_microvolt_per_K": {"300 K": 161, "600 K": 182, "900 K": 192}, "gap_of_these_bands_eV": 0.89}, "structure": {"cell": {"a": 10.561, "b": 6.207, "c": 12.325, "beta": 100.74}, "sites": [["Rb", "2e", 0.0408, 0.25, 0.0765], ["Rb", "2e", 0.0518, 0.25, 0.4517], ["Rb", "2e", 0.3669, 0.25, 0.9799], ["Rb", "2e", 0.3802, 0.25, 0.328], ["Rb", "2e", 0.4049, 0.25, 0.6334], ["Rb", "2e", 0.7467, 0.25, 0.216], ["Al", "2e", 0.8232, 0.25, 0.7196], ["Sb", "2e", 0.0737, 0.25, 0.7711], ["Sb", "2e", 0.6796, 0.25, 0.8765], ["Sb", "2e", 0.7114, 0.25, 0.5117]], "relaxed_in": "r²SCAN+rVV10", "starting_structure": "a measured one from the Crystallography Open Database"}, "ground_state": {"method": "r²SCAN+rVV10", "program": "dft", "energy_above_hull_meV_per_atom": 0, "magnetic_order": "none"}, "notes_on_the_results": {"notes": ["The bands are r²SCAN's, corrected by a fit to HSE06's own levels at 34 k-points. Near the edges the fit misses a point that is left out of it by about 2 meV, on average.", "The bands have a gap of 0.89 eV, against a gap of 0.74 eV in r²SCAN with spin–orbit coupling. HSE06 was made self-consistent on a thin k-mesh, which can widen a narrow gap by about 0.05 eV.", "The sums count the calculated bands' states within 1.2 eV of the band edges, with BoltzTraP2's limit on the Fermi function's argument (fd._FD_XMAX) set to 60. For the second set, our script finds the mean squared velocity at each energy in bins of 0.005 meV, on up to eight randomly shifted k-meshes.", "BoltzTraP2 interpolated the bands from 1,004 k-points that symmetry leaves distinct, and misses further points near the edges by about 1 meV. The crystal's lattice planes lie up to 12.1 Å apart, so each k-point near a band edge was put on a line of 16 across the zone, at right angles to those planes. As a check, the sums were repeated with lines of half as many, and with a Fourier series that is smoother from one line to the next, each time with other random shifts. That changes the given tables of Seebeck coefficients and conductivities by 1% or less, with a coefficient's size taken as at least 86 μV/K and at most 500.", "The undoped crystal's own electrons and holes change the coefficient by 10 μV/K or more up to 10¹⁸ per cm³ at 900 K, and the second set's often at heavier doping and lower temperature too. Those values hang on the gap, and on giving electrons and holes the same relaxation time.", "The undoped values hang on the gap, and the coefficient above all on the assumption that electrons and holes have the same relaxation time. At 600 K they hold only for a perfect crystal, since a real one's defects can outnumber so few carriers. At 300 K so few carriers cross the gap that they aren't given."]}, "run_times": {"this_property": ["r²SCAN single point (20 atoms, 12 k-points): 16 s on 4 vCPUs (AMD EPYC).", "r²SCAN single point (20 atoms, 48 k-points): 14 s on 16 vCPUs (AMD EPYC).", "r²SCAN single point with band energies, 2 runs (20 atoms, 32 k-points): 18 s (bands at 20 k-points) and 35 s (bands at 77 k-points) on 16 vCPUs (AMD EPYC).", "r²SCAN+SOC single point with band energies, 6 runs (20 atoms, 24 k-points): from 13 s (bands at 4 k-points) to 2.9 min (bands at 68 k-points) on 16 vCPUs, summing to 7.7 min.", "Gaussian-process model of a hybrid's correction to the bands, 3 runs: 1 s each on 4 vCPUs (AMD EPYC), summing to 3 s.", "HSE06+SOC single point with band energies, 5 runs (20 atoms, 9 k-points, bands at 6 k-points, light settings): 63 s to 4.2 min each on 32 vCPUs, summing to 12 min.", "r²SCAN+SOC single point with band energies, 13 runs (20 atoms, 24 k-points): from 71 s (bands at 71 k-points) to 6.9 min (bands at 70 k-points) on 16 vCPUs (Intel Xeon), summing to 53 min.", "BoltzTraP2, band interpolation and Boltzmann transport, 3 runs (20 atoms, 14 bands): from 20 s to 28 s (both of those: 1,004 irreducible k-points) on 4 vCPUs (AMD EPYC), summing to 69 s.", "Together these used 23 vCPU-hours."]}}